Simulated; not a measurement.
{"formula": "Mg14MnVO16", "space_group": "P4/mmm", "property": "orbital make-up of the electronic states", "method": {"name": "r²SCAN+U (U = 1.7 eV on Mn and 1 eV on V), with Löwdin's projections of the states", "program": "our DFT code", "known_error": "In our tests on eleven compounds of Cr to Ni, VASP's U, which acts on other orbitals than our DFT code's, gave the d states 1 to 9 points more of the valence edge, in one made the lowest empty state another band's, and moved the d states' centre up by up to 0.4 eV and the anion's p down by up to 0.6 in the five where those were compared, while another choice of orbitals often changes a share by 10 to 60% of itself."}, "notes": ["Our DFT code projects the states on free atoms' orbitals, made orthogonal by Löwdin's method, and our own script averages over energy, so counts and shares are approximate.", "A shell's centre is the mean energy of the middle 80% of its filled states, over all its element's atoms, and its marks are the means around their 10% and 90% points. Its count includes its share of the bonds, so a formally empty shell has one too.", "What a shell has below the lowest energy that is counted, as in the 2s bands of N, O and F, is left out, so its count can be short.", "Energies are from the valence-band top, and states are counted down to −12 eV. A shell may have gaps between its marks, so its centre is a mean and needn't be a level. Weight in a distant band can pull a mark far out, and the centre too.", "The U lowers the filled states of the shell that it acts on and raises the empty ones, so these figures depend on its size.", "The shares of the highest filled and the lowest empty state are means over any states that are degenerate with them. Those within 0.3 eV can differ, since a flatter band nearby can outweigh that state.", "The remaining notes are on the crystal's structure and ground state.", "In our tests on oxides, the gap in r²SCAN with a U missed measured ones by 0.5 eV on average, and was about as often too wide as too narrow.", "r²SCAN+U can choose the wrong magnetic order, or give one to a crystal that really has none."], "caution": "Some of these results are doubtful; see the notes after them.", "values": {"filled_shells": {"Mn 3d": {"electrons_per_atom": 5.2, "centre_eV": -3.57, "lower_mark_eV": -6.5, "upper_mark_eV": -1.2}, "V 3d": {"electrons_per_atom": 3.6, "centre_eV": -1.08, "lower_mark_eV": -5.9, "upper_mark_eV": 0.0}, "O 2p": {"electrons_per_atom": 5.5, "centre_eV": -4.97, "lower_mark_eV": -6.9, "upper_mark_eV": -3.6}}, "shares_within_0.3_eV_of_the_valence_band_top_percent": {"V 3d": 86, "O 2p": 12, "the rest": 2}, "shares_within_0.3_eV_of_the_conduction_band_bottom_percent": {"O 2p": 3, "the rest": 97}, "shares_of_the_highest_filled_state_percent": {"V 3d": 86, "O 2p": 12, "the rest": 2}, "shares_of_the_lowest_empty_state_percent": {"the rest": 100}}, "structure": {"cell": {"a": 8.465, "c": 4.233}, "sites": [["Mg", "2e", 0, 0.5, 0.5], ["Mg", "4k", 0.2506, 0.2506, 0.5], ["Mg", "4l", 0.2521, 0, 0], ["Mg", "4n", 0.2492, 0.5, 0], ["Mn", "1b", 0, 0, 0.5], ["V", "1d", 0.5, 0.5, 0.5], ["O", "1a", 0, 0, 0], ["O", "1c", 0.5, 0.5, 0], ["O", "2f", 0, 0.5, 0], ["O", "4j", 0.25, 0.25, 0], ["O", "4m", 0.2568, 0, 0.5], ["O", "4o", 0.2462, 0.5, 0.5]], "relaxed_in": "r²SCAN+U (U = 1.7 eV on Mn and 1 eV on V)", "starting_structure": "a calculated one from the Materials Project"}, "ground_state": {"method": "r²SCAN+U", "program": "our DFT code", "energy_above_hull_meV_per_atom": 20, "magnetic_order": "antiferromagnetic"}, "notes_on_the_results": {"notes": ["The rest of the states lies in shells that aren't named, such as most elements' outer s, or in no orbital, as between the atoms. At the conduction-band bottom it is so large that the named shells are a poor description. Most metals' empty p shells aren't projected on, so their neighbours' counts and shares take in part of that weight.", "The remaining notes are on the crystal's structure and ground state.", "The lowest calculated mixture of competing phases rests on the fitted energy of Mn, with which that metal's compounds are usually off by 0.1 eV for each of its atoms, and seldom by over 0.3. Alloys and other metal-rich compounds of Mn are left out in r²SCAN+U, and one of them might lower the mixture."]}, "run_times": {"this_property": ["Our DFT code, r²SCAN+U single point with density of states (64 atoms, 3×3×3 k-mesh, 7×7×7 k-mesh for the density of states, spin-polarised): 98 s on 16 vCPUs (AMD EPYC)."]}}